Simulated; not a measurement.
{"formula": "MgRhIrO6", "space_group": "P-31c", "property": "magnetocrystalline anisotropy and orbital moments", "method": {"name": "r²SCAN with spin–orbit coupling, by second variation with a local stand-in for r²SCAN's exchange–correlation kernel in the spins' response", "program": "dft", "known_error": "On 20 ferromagnetic metals in our tests, given their measured structures and orders, it had the measured easy direction for 15 and the anisotropy constant within a factor of two for 10, but another order can reverse its sign."}, "notes": ["These values belong to the calculated collinear order, which may well not be the real one, and another order would have others.", "The finest k-mesh has 2,560 points, with 108 empty bands and a smearing of 0.1 eV.", "The remaining notes are on the crystal's structure and ground state.", "Without a U, r²SCAN can turn an insulating oxide or halide with moments into a metal.", "The magnetic orders were compared without spin–orbit coupling, which is strong on Rh and Ir, and can change which is lowest.", "r²SCAN can give a metal moments that are too large, or that the real one lacks, and can choose the wrong order."], "structure": {"cell": {"a": 5.013, "c": 8.417}, "sites": [["Mg", "2c", "1/3", "2/3", 0.25], ["Rh", "2b", 0, 0, 0], ["Ir", "2d", "2/3", "1/3", 0.25], ["O", "12i", 0.0116, 0.3425, 0.6243]], "relaxed_in": "r²SCAN", "starting_structure": "a calculated one from the Alexandria database"}, "values": {"anisotropy_constant_MJ_per_m3": null}, "ground_state": {"method": "r²SCAN", "program": "dft", "energy_above_hull_meV_per_atom": 109, "magnetic_order": "ferromagnetic"}, "notes_on_the_results": {"notes": ["None of the figures below is given as a value, since it is an oxide or a halide that comes out as a metal, which is often false and then spoils the anisotropy.", "Spin–orbit coupling is added to the collinear state by second variation. In r²SCAN the spin moments within atomic spheres are Rh 0.39, Ir 0.61, O 0.20 μB. The net spin moment gives μ₀M = 0.34 T. The magnetic atoms are taken to be those of Rh and Ir.", "The easy axis comes out as c. Spins at right angles to it, along [1 −1 0], cost 97.38 meV per magnetic atom more, so K = 340.74 MJ/m³, to within about 4.23 from the k-points and their smearing.", "Orbital moments within atomic spheres, in second variation, with the spins along c and then along [1 −1 0], and positive where parallel to the atom's spin: Rh 0.024 and 0.011; Ir 0.020 and 0.019; O 0.003 and 0.008 μB."]}, "run_times": {"this_property": ["r²SCAN single point with force-theorem magnetic anisotropy, 2 runs (18 atoms, 320 k-points, spin-polarised): 51 s and 4.2 min (2,560-point k-mesh for the non-self-consistent bands) on 16 vCPUs (Intel Xeon).", "pymatgen, Ewald sums of magnetic dipoles: 1 s on 4 vCPUs (AMD EPYC).", "Together these used 81 vCPU-minutes."]}}